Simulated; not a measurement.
{"formula": "GaV4Se8", "space_group": "F-43m", "property": "the band gap in LAK, TASK, mTASK or HLE17, semilocal stand-ins for a hybrid", "method": {"name": "a meta-GGA made for gaps, starting from the crystal as relaxed in r²SCAN", "program": "VASP 6.6.1", "settings": {"functional": "mTASK"}, "run_in": "mTASK", "in_general": "Each meta-GGA is self-consistent on the ground state's structure and magnetic order, without spin–orbit coupling. Against measured gaps, our mean signed errors for s–p semiconductors and for insulators over 4.5 eV were: TASK +0.1 and −0.5 eV, mTASK +0.4 and +0.5, LAK −0.2 and −2.4, HLE17 −0.3 and −1.7, and r²SCAN −0.6 and −2.5. All were low for oxides with empty d shells, and TASK averaged −0.7 in oxides and fluorides. VASP gives the levels, and our own scripts find the band edges. Any check in GPAW calls Libxc through a wrapper of our own for LAK and HLE17, and makes some of its PAW files afresh.", "caveats": ["The ground state's runs didn't search the filling of the open d or f shell, so a state of lower energy, perhaps with a gap, may have been missed."]}, "structure": {"cell": {"a": 10.202}, "sites": [["Ga", "4a", 0, 0, 0], ["V", "16e", 0.396, 0.396, 0.396], ["Se", "16e", 0.1365, 0.1365, 0.1365], ["Se", "16e", 0.6307, 0.6307, 0.6307]], "relaxed_in": "r²SCAN", "starting_structure": "a measured one from the Crystallography Open Database"}, "values": {"band_gap_in_mTASK_in_eV": 0, "excess_of_the_least_direct_gap_over_the_band_gap_in_mTASK_in_eV": null}, "notes_on_the_results": {"notes": ["Band gap in mTASK, by VASP, on the structure and in the magnetic order that r²SCAN gave: none, as the valence and conduction bands overlap, by at least 0.04 eV. It is a half-metal, with a gap of 1.04 eV in the minority spin. It keeps the ground state's symmetry and order of moments, so a gapped state with the orbitals or the charges ordered otherwise would be missed.", "Band gap in r²SCAN itself, by our DFT code in the ground state: none, or under 0.05 eV, as the valence and conduction bands touch or nearly do.", "Moments within atomic spheres in mTASK: V 1.93 μB (r²SCAN has 1.28), Se 0.21 μB (r²SCAN has 0.10)."]}, "run_times": {"this_calculation": ["VASP, mTASK ground state and band-edge search, including its r²SCAN start (13 atoms, 5×5×5 k-mesh, spin-polarised): 33 min on 16 vCPUs (AMD EPYC)."]}}